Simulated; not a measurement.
{"formula": "Cs2InW3O12", "space_group": "R-3m", "property": "band gap", "method": {"name": "HSE06, without phonons or spin–orbit coupling", "program": "dft", "known_error": "In our tests HSE06 and r²SCAN disagreed on which magnets are half-metals, as on Co₂MnSi and Co₂FeSi, and we have no test of one spin's gap against measurement."}, "notes": ["HSE06 exaggerates a metal's splitting of the spins, and can make a half-metal of one that really has no such gap, or no moments.", "The calculation keeps the crystal's symmetry, so it could miss a gap that needs orbitals or charges to order, or atoms to pair.", "The remaining notes are on the crystal's structure and ground state.", "Without a U, r²SCAN can turn an insulating oxide or halide with moments into a metal.", "r²SCAN can give a metal moments that are too large, or that the real one lacks, and can choose the wrong order."], "caution": "The crystal's structure or ground state is in some doubt; see the notes after the results.", "structure": {"cell": {"a": 7.363, "c": 18.313}, "sites": [["Cs", "6c", 0, 0, 0.3748], ["In", "3a", 0, 0, 0], ["W", "9d", 0.5, 0, 0.5], ["O", "18h", 0.1222, 0.8778, 0.1815], ["O", "18h", 0.1377, 0.8623, 0.9332]], "relaxed_in": "r²SCAN", "starting_structure": "a calculated one from the Alexandria database"}, "values": {"band_gap_eV": 0.0, "gap_of_one_spin_eV": 4.04, "sizes_of_the_largest_moments_within_atomic_spheres_μB": {"O": 0.11}}, "ground_state": {"method": "r²SCAN", "program": "dft", "energy_above_hull_meV_per_atom": 91, "band_gap_eV": 0.0, "band_gap_with_spin_orbit_eV": 0.0, "magnetic_order": "ferromagnetic", "kind_of_order_is_decided_in_this_method": false}, "notes_on_the_results": {"notes": ["It is a half-metal in HSE06: the majority spin has a gap of 4.04 eV, with the Fermi level about 0.5 eV above the gap's lower edge.", "In r²SCAN it is a half-metal too.", "The remaining notes are on the crystal's structure and ground state.", "The magnetic order is undecided, since the lowest states are too close to rank with confidence.", "The ground state's Fermi level lies about 0.1 eV below a gap of about 2.7 eV, with 1 hole between them for every 18 atoms."]}, "run_times": {"this_property": ["HSE06 single point with band energies (18 atoms, 4×4×4 k-mesh, bands at 8 k-points, spin-polarised): 2.4 min on 16 vCPUs (Intel Xeon).", "PBEsol+U single point (18 atoms, 2×2×2 k-mesh, spin-polarised): 13 s on 4 vCPUs (Intel Xeon).", "HSE06 single point (18 atoms, 4×4×4 k-mesh, spin-polarised): 54 s on 16 vCPUs (Intel Xeon).", "Together these used 53 vCPU-minutes."]}}